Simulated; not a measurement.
{"formula": "SnO", "space_group": "P4/nmm", "property": "relaxed structure and ground state", "method": {"name": "PBEsol", "program": "VASP 6.6.1", "in_general": "The crystal is relaxed with density functional theory in VASP, a plane-wave PAW code, using PBEsol, a GGA functional, with spin. DFT starts from a learned potential's guess (PET-MAD or PET-OMat) where that lies near the starting structure, and from the starting structure too where the guess goes far. A few collinear magnetic orders are tried wherever a moment survives, and the relaxation keeps the starting symmetry unless such an order lowers it. All this is at 0 K, for perfectly ordered crystals, without zero-point energy, spin–orbit coupling, a Hubbard U or long-range dispersion forces. VASP gives the energies, forces and stresses, and our own optimiser moves the atoms and the cell, with the stress corrected for the finite cutoff."}, "values": {"volume_Å3_per_atom": 17.21, "density_g_per_cm3": 6.5, "formation_energy_eV_per_atom": -1.328, "band_gap_eV": 0.0, "magnetic_order": "none"}, "structure": {"origin_choice": 2, "cell": {"a": 3.806, "c": 4.751}, "sites": [["Sn", "2c", 0.25, 0.25, 0.2423], ["O", "2a", 0.75, 0.25, 0]], "relaxed_in": "PBEsol", "starting_structure": "a measured one from the Crystallography Open Database", "before_relaxation": {"space_group": "P4/nmm", "origin_choice": 2, "cell": {"a": 3.799, "c": 4.841}, "sites": [["Sn", "2c", 0.25, 0.25, 0.2369], ["O", "2a", 0.75, 0.25, 0]]}}, "measured": ["Measured at an unlisted temperature: a = 3.799 Å and c = 4.841 Å (Izumi, Journal of Solid State Chemistry, 1981; COD 1100021). The relaxed volume is 1.5% smaller. In the measured cell, the relaxed fractional coordinates put every atom within 0.03 Å of its measured place."], "notes_on_the_results": {"notes": ["Relaxed SnO: space group P4/nmm, 4 atoms in the primitive cell, 17.21 Å³ per atom, 6.50 g/cm³", "Neighbours: Sn has 4 O at 2.22 Å [SnO₄, all to one side, with angles of 74 and 118°]. O has 4 Sn at 2.22 Å. The shortest Sn–Sn distance is 3.54 Å.", "The strongest bonds, judged by their lengths, form layers, and the shortest contact between those is Sn–Sn at 3.64 Å.", "Formation energy: −1.328 eV per atom, from white Sn (space group I4_1/amd; PBEsol puts this form 30 meV per atom lower than grey Sn) and O₂ molecules.", "Magnetism: no moments survive from a start with parallel spins.", "Band gap (PBEsol): none, as the valence and conduction bands overlap, by at least 0.09 eV. The density of states at the Fermi level, averaged over about 0.1 eV, is 0.04 per eV per atom."]}, "run_times": {"this_calculation": ["VASP, PBEsol single point (4 atoms, 64 k-points, spin-polarised, light settings): 11 s on 16 vCPUs (Intel Xeon).", "The learned potential PET-OMat, finite-difference Hessian to precondition DFT's relaxation, 4 runs (4 atoms): 6 to 14 s each on 4 vCPUs (AMD EPYC), summing to 39 s.", "VASP, PBEsol relaxation, 4 runs (4 atoms): from 30 s (150 k-points, 3 steps) to 62 s (1,568 k-points, 3 steps) on 16 vCPUs, summing to 3.0 min.", "VASP, PBEsol single point with band energies (4 atoms, 600 k-points, bands at 654 k-points): 78 s on 16 vCPUs (AMD EPYC).", "Together these used 74 vCPU-minutes."]}}